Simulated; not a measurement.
{"material": "amorphous C₄₅N₂₆Si₂₁H₈ at 2.887 g/cm³", "nominal_atomic_percent": {"C": 45.0, "H": 8.0, "N": 26.0, "Si": 21.0}, "how_its_cells_were_made": "Learned potentials (NEPs) cooled 6 melts of about 106 atoms (starting temperature 4000 K) at 8.8 to 35 K/ps, at the stated density. Of several coolings of each, the amorphous one of lowest energy was annealed by the learned potential PET-MAD. The amorphous ones were 5 from NEP89. VASP, in r²SCAN+rVV10 without spin, then relaxed each glass's atoms at 0 K. Springs hindered gas molecules from forming while it was hot. The density is an input. So fast a quench leaves far more dangling bonds than a real film has, and the composition may really crystallise or unmix.", "caution": "Some of these results are doubtful; see the notes after them.", "remarks": ["Some of these results are doubtful; see the notes after them."], "cell": "Number 3 of 5. One cell's values scatter about the glass's.", "atoms_in_the_cell": {"C": 48, "H": 9, "N": 27, "Si": 22}, "structure": {"method": "A learned potential's quench, last relaxed in r²SCAN+rVV10 by our DFT code.", "cubic_cell_side_angstrom": 9.69, "positions_angstrom": {"C": [[4.25, 6.38, 2.83], [2.35, 2.42, 8.12], [1.75, 8.25, 0.01], [7.87, 6.38, 3.71], [1.51, 5.8, 2.93], [8.45, 7.23, 2.66], [8.43, 4.29, 4.83], [4.63, 4.67, 4.55], [9.64, 6.7, 0.65], [3.71, 5.54, 3.86], [6.04, 5.16, 4.8], [5.14, 0.08, 3.24], [7.45, 8.24, 2.28], [0.4, 0.93, 2.16], [7.69, 9.56, 2.6], [0.98, 0.53, 8.54], [2.46, 9.22, 1.05], [6.68, 2.54, 4.92], [2.33, 5.47, 4.04], [7.01, 1.85, 3.67], [1.84, 4.84, 5.29], [8.98, 6.07, 1.77], [2.85, 0.79, 0.32], [5.65, 6.77, 2.88], [4.42, 3.3, 4.38], [5.12, 2.35, 5.26], [0.63, 9.01, 9.08], [8.06, 9.33, 8.18], [1.38, 9.5, 2.25], [6.55, 6.09, 3.74], [2.02, 6.65, 1.93], [0.14, 5.26, 2.76], [1.12, 3.58, 4.99], [6.63, 0.42, 3.54], [6.09, 7.89, 2.21], [8.69, 7.24, 9.37], [3.3, 7.17, 2.1], [8.73, 0.83, 2.44], [7.06, 4.04, 4.95], [8.03, 2.07, 2.79], [1.23, 7.11, 0.81], [9.42, 3.31, 5.1], [8.94, 5.48, 4.14], [2.13, 1.2, 8.92], [0.64, 7.29, 6.49], [5.09, 8.99, 1.94], [9.02, 8.59, 8.93], [3.73, 8.39, 1.44]], "H": [[0.33, 0.98, 7.83], [6.81, 9.57, 4.46], [8.11, 5.5, 1.45], [7.68, 7.25, 0.12], [4.76, 9.15, 4.05], [4.53, 0.97, 3.19], [9.34, 7.73, 3.02], [1.4, 2.55, 7.56], [9.66, 6.03, 4.74]], "N": [[1.06, 2.21, 2.36], [6.75, 1.6, 0.32], [4.03, 1.47, 0.7], [6.73, 6.24, 7.51], [3.35, 2.36, 7.08], [4.12, 6.69, 6.56], [2.12, 1.02, 4.9], [2.76, 7.84, 8.65], [5.01, 6.11, 9.65], [8.99, 7.42, 6.43], [8.43, 2.43, 7.61], [5.31, 8.94, 8.92], [2.32, 5.11, 7.94], [1.42, 8.84, 3.35], [3.94, 9.39, 6.52], [6.02, 1.32, 7.48], [5.39, 3.78, 1.59], [4.98, 4.25, 7.61], [6.4, 8.41, 6.09], [0.41, 3.75, 0.04], [7.29, 4.27, 9.33], [8.21, 3.22, 2.03], [9.28, 5.04, 7.48], [9.03, 0.32, 5.51], [3.03, 4.15, 0.9], [3.5, 2.84, 3.38], [1.51, 8.21, 6.05]], "Si": [[0.16, 3.61, 1.76], [2.08, 3.95, 9.17], [6.01, 5.17, 8.58], [4.4, 5.17, 1.22], [3.57, 4.97, 6.71], [5.46, 0.45, 0.5], [3.04, 8.03, 6.94], [8.82, 3.81, 8.54], [4.29, 7.68, 9.44], [6.86, 3.22, 0.96], [7.45, 1.27, 8.44], [5.03, 2.66, 7.06], [1.08, 5.5, 6.85], [0.95, 9.48, 4.92], [3.55, 1.18, 5.81], [5.83, 6.74, 6.14], [1.92, 2.41, 3.89], [5.51, 9.39, 7.27], [8.06, 8.88, 6.44], [3.91, 2.86, 1.68], [8.44, 1.98, 5.87], [8.36, 6.42, 7.72]]}}, "density": {"method": "It's an input.", "g_per_cm3": 2.89}, "pressure": {"method": "The static pressure at that density, in r²SCAN+rVV10 by our DFT code.", "known_error": "It was within 1.5 GPa of VASP's in 19 films. It depends on the quench, and isn't a prediction of a deposited film's stress.", "gpa": 6.0}, "thermal_conductivity": {"method": "Calculated by the harmonic theory of Allen and Feldman, in r²SCAN+rVV10 without spin, by our plane-wave PAW DFT code. That relaxed the cell's atoms again at its volume, to 0.003 eV/Å, and found its force constants by perturbation theory, at 500 eV and the k-point (¼, ¼, ¼). They were interpolated to 4×4×4 wavevectors. The long-ranged forces of the Born charges are left out in this cell, where the filled and empty levels at that k-point, which may be a defect's, lie within 0.5 eV, and the levels there are smeared by 0.05 eV. A mode's diffusivity sums its couplings to the others by the heat flux, and we gave that sum's delta function a Gaussian's standard deviation of 2.3 meV, which is four spacings of the lower half of the modes. The modes have Bose–Einstein statistics, and the structure is frozen at every temperature. Anharmonicity, the long free paths of sound waves, any electrons' heat and a film's interfaces are left out.", "known_error": "It failed its check, and can read far too low. For 17 films of silicon nitride, silicon and carbon at room temperature, it gave a median 0.7 of the measured value, and 0.4 to 1.0 for eight in ten. It told them apart no better than one constant does. Hydrogenated silicon came out at a third of the measured value, and a bulk diamond-like carbon at under a tenth. Three carbon films read 0.8 to 1.5 at room temperature, and 0.4 to 0.9 at 100 K.", "cautions": ["Some of these results are doubtful; see the notes after them."], "at_300_k_w_per_m_k": 1.44, "along_x_y_and_z_at_300_k_w_per_m_k": [1.77, 1.52, 1.02], "by_temperature_w_per_m_k": {"100 K": 0.477, "150 K": 0.8, "200 K": 1.07, "250 K": 1.28, "300 K": 1.44, "400 K": 1.66, "500 K": 1.79, "600 K": 1.88}, "notes_on_the_results": {"cautions": ["In this cell, halving or doubling the Gaussian changes the value at 100 K by 22%."]}}, "notes_on_the_results": {"caution": ["Some or all of this glass's cells have partly unmixed, into domains about as wide as a cell. So the values can depend on the cell's size, and needn't be a uniform glass's."], "remarks": ["1 of the 6 melts ended with crystallites or stacked layers, and is left out."]}, "run_times": ["r²SCAN+rVV10 relaxation, perturbation theory and Allen–Feldman sums in our DFT code (106 atoms): 441 s on 16 vCPUs (AMD EPYC)."]}